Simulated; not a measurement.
{"formula": "Rb2TbErTe4", "space_group": "P2/m", "property": "band gap", "method": {"name": "HSE06, without phonons or spin–orbit coupling", "program": "our DFT code", "known_error": "In our tests on six semiconductors with 4f electrons in the core, HSE06's gap was narrower than the measured one, mostly an edge of absorption, by 0.35 eV on average and by up to 0.6."}, "notes": ["Spin–orbit coupling, which is left out, may narrow this gap.", "In our tests on 257 tellurides, it took 0.2 eV off the gap in the median, and up to 0.6.", "Real 4f levels can lie within the gap, and absorb light below it.", "The gap with spin–orbit coupling isn't calculated, since our PAW files with 4f electrons in the core are only scalar-relativistic.", "Coordinates of k are in the reciprocal axes of the conventional cell.", "The remaining notes are on the crystal's structure and ground state.", "Tb and Er are calculated as trivalent, with their 4f electrons held in the core, so those moments and levels are left out. Their PAW files are pslibrary's, regenerated with an added f projector that was set by agreement with VASP."], "values": {"band_gap_eV": 1.94, "gap_type": "direct", "valence_top_at": "Γ", "conduction_bottom_at": "Γ", "least_direct_gap_eV": 1.94, "band_gap_with_spin_orbit_eV": null}, "structure": {"cell": {"a": 7.74, "b": 4.468, "c": 8.819, "beta": 107.01}, "sites": [["Rb", "1a", 0, 0, 0], ["Rb", "1e", 0.5, 0.5, 0], ["Tb", "1f", 0, 0.5, 0.5], ["Er", "1g", 0.5, 0, 0.5], ["Te", "2m", 0.2367, 0, 0.7018], ["Te", "2n", 0.2692, 0.5, 0.2995]], "relaxed_in": "r²SCAN+rVV10", "starting_structure": "a calculated one from the Alexandria database"}, "ground_state": {"method": "r²SCAN+rVV10", "program": "our DFT code", "energy_above_hull_meV_per_atom": 0, "band_gap_eV": 1.57, "magnetic_order_without_4f_moments": "none"}, "notes_on_the_results": {"notes": ["The conduction bands are as low at the zone-boundary point k = (0.5, 0.5, −0.5), to within 0.01 eV."]}, "run_times": {"this_property": ["Our DFT code, HSE06 single point with band energies (8 atoms, 45 k-points, bands at 4 k-points): 4.0 min on 16 vCPUs (Intel Xeon)."]}}